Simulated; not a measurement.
{"fragment": "CH3NCCH", "formula": "C3H4N", "face": "Ru(10-11)", "about": "Part of a network of reactions for the thermal atomic layer deposition of Ru on itself. The slab was cut from the crystal at rev-vdW-DF2's lattice (a = 2.711, c = 4.276 Å), and is 6.5 Å thick, with its lowest 50% of atoms held. In rev-vdW-DF2 its surface energy is 10% above that of the lowest face that was tried, (0001). In rev-vdW-DF2's tests of this slab with Cl, CO and an adatom, a finer k-mesh than the energies' moved an energy of adsorption by up to 0.02 eV (1.0%), a wider cell (where the site was the same) by 0.008 eV (0.4%), and more held layers by 0.09 eV (4.8%), where the percentages are of those energies' mean size.", "method": "Plane-wave PAW DFT. rev-vdW-DF2 made the structures and vibrations, from starts that learned potentials proposed, and r²SCAN+rVV10, optB88-vdW and RPBE are single points on those structures. optB88-vdW is close kin to rev-vdW-DF2, so their agreement shows little, and RPBE has no dispersion, so it binds large fragments too weakly. A star marks what is adsorbed. Each fragment is alone in its cell on a clean face, where a film that grows is crowded and rough. Energies are electronic, with no zero-point energy unless they say so. The slab is Ru56, with its lowest 28 atoms held, in a cell of 0.93 nm² by 22.5 Å, with a dipole correction. Its k-mesh is 2×2 shifted for structures and 3×3 for energies, which are extrapolated from a Gaussian smearing of 0.2 eV. Each energy had a search for lower electronic states. rev-vdW-DF2's also tested for a magnet, and the other methods have spin only where it found one. Free molecules and solids were relaxed in rev-vdW-DF2 too, in cells and meshes of their own, and each method has one cutoff for them and the slab. Atoms count as bonded within 1.22 times the sum of their covalent radii plus 0.1 Å, and hollows of different stacking aren't told apart. Wavenumbers are with the slab held still, so by the reduced mass the stretch of a bond to one of its atoms is too low, by up to about half where that atom is much the lighter.", "search": "The learned potential PET-MAD relaxed 112 starts, which were made by docking it at random sites. It then tried 64 changes to the lowest. Another learned potential relaxed 144 more starts. DFT relaxed 3 of the proposed structures.", "known_errors": ["Against 9 binding energies of H, O and small molecules on Ru, Rh and Ir, derived from measurements, the mean absolute error was 0.33 eV (29% of the mean size) in rev-vdW-DF2, 0.49 (43%) in r²SCAN+rVV10, 0.33 (29%) in optB88-vdW and 0.29 (25%) in RPBE. In rev-vdW-DF2, all of them were too strong. RPBE's error is mostly that of NH₃ and two alkanes, which it binds too weakly or not at all. In rev-vdW-DF2, 7 differences between them of over 0.2 eV (0.61 on average) were 25% off, and 100% had the right sign. So rev-vdW-DF2 missed our pass mark (0.2 eV and 25%, with differences under 50% off and 85% right in sign). Trends between faces are barely tested. No measured case had a halogen, a precursor or a large ligand, or was on Mo or a compound.", "A random 75 early fragments were searched again, about three times as hard and from another seed. In rev-vdW-DF2 that found a state over 0.1 eV lower (3% of a mean formation energy) in 6 of them, by at most 0.8 eV. The larger ones among them had had about 50 to 65 starts on PET-MAD, where later ones have 112."], "first_starts_that_became_something_else_on_PET-MAD": {"CH3NC* + CH*": 1}, "formation_energy_eV": {"reaction": "3 CH4(g) + NH3(g) → CH3NCCH* + 5.5 H2(g)", "rev-vdW-DF2": 1.97, "r²SCAN+rVV10": 2.26, "optB88-vdW": 2.09, "RPBE": 3.55, "range": "1.58 eV, 64% of their mean size (0.29 eV without RPBE)", "signs": "agree"}, "in_rev-vdW-DF2": {"bonded": "C to 3 Ru; C to 2 Ru; N to 2 Ru", "bonds_to_the_slab_Å": {"C1–Ru(s)": [2.14, 2.28, 2.34], "C3–Ru(s)": [2.05, 2.06], "N4–Ru(s)": [2.11, 2.11]}, "own_bonds_Å": {"C1–H2": 1.1, "C1–C3": 1.4, "C3–N4": 1.38, "N4–C5": 1.47, "C5–H6": 1.1, "C5–H7": 1.1, "C5–H8": 1.1}, "bader_charge_e": -0.79, "bader_charges_e": {"C1": -0.33, "H2": 0.07, "C3": 0.1, "N4": -1.05, "C5": 0.32, "H6": 0.04, "H7": 0.03, "H8": 0.03}, "work_function_eV": {"clean": 5.2, "with_it": 4.36}, "d_band_centre_of_the_bonded_atoms_when_clean_eV": -1.38, "largest_move_of_a_slab_atom_Å": 0.12, "wavenumbers_cm-1": "113 125 159 189 233 329 378 452 458 648 732 808 968 1055 1078 1130 1368 1415 1431 1435 2923 2977 2985 3044", "poses_and_their_eV_above_it_on_the_structures_mesh": [["C to 3 Ru; C to 2 Ru; N to 2 Ru", 0.0], ["C to 2 Ru (×2); N to 2 Ru", 0.0], ["C to 2 Ru (×2); N to 2 Ru", 0.13]], "structure_Å": "C1 0.00 0.00 1.49; H2 0.36 0.04 2.53; C3 -1.34 -0.06 1.11; N4 -2.66 -0.05 1.49; C5 -3.01 -0.03 2.92; H6 -4.10 -0.03 3.02; H7 -2.60 -0.93 3.41; H8 -2.60 0.87 3.40; Ru(s) -0.64 1.34 -0.24; Ru(s) -0.64 -1.44 -0.23; Ru(s) 1.59 -0.05 0.06; Ru(s) -3.34 1.38 0.09; Ru(s) -3.34 -1.47 0.09"}, "run_times": ["a search for a fragment's poses with the learned potential PET-MAD (64 atoms): 336 s on 16 vCPUs (AMD EPYC).", "relaxations with a learned potential, and not DFT (64 atoms): 25 s on one shared H100.", "rev-vdW-DF2 relaxation of a slab, 4 runs (56 to 64 atoms): 27 to 147 s each on 16 vCPUs (AMD EPYC, Intel Xeon).", "rev-vdW-DF2 single point on a slab, with a search for lower electronic states, 4 runs (56 to 64 atoms): 19 to 432 s each on 16 vCPUs (AMD EPYC, Intel Xeon).", "r²SCAN+rVV10 single point on a slab, with a search for lower electronic states, 2 runs (56 to 64 atoms): 120 to 134 s each on 16 vCPUs (AMD EPYC).", "optB88-vdW single point on a slab, with a search for lower electronic states, 2 runs (56 to 64 atoms): 31 to 45 s each on 16 vCPUs (AMD EPYC).", "RPBE single point on a slab, with a search for lower electronic states, 2 runs (56 to 64 atoms): 40 to 65 s each on 16 vCPUs (AMD EPYC, Intel Xeon).", "rev-vdW-DF2 force constants of an adsorbate by finite differences in the DFT code, 2 runs (64 atoms): 252 to 271 s each on 16 vCPUs (AMD EPYC)."]}